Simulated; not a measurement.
{"formula": "RhPd2Al3", "space_group": "P4/mmm", "property": "relaxed structure and formation energy", "method": {"name": "r²SCAN", "program": "dft", "known_error": "On alloys and other crystals with few anions or none in our tests, it missed measured formation enthalpies by 0.05 eV per atom and volumes by 1.5% on average. Its competing phases and elements may have used any of our builds. Put on one zero, their energies agreed within 0.13 meV per atom in nine of ten, but about one magnetic run in fifty ended in another state."}, "notes": ["A learned potential took the relaxation's first steps, and DFT finished it. No distortion of lower symmetry was looked for, except any that an order of spins or orbitals brings, so the crystal may be unstable against one.", "The hull is built from a list of measured and predicted phases of these elements, in the same method. Most of those were relaxed by a learned potential and then loosely by DFT, which in a few left the potential's cell as it was.", "In our tests the cohesive energies of 22 transition metals missed by 0.4 eV per atom on average, and a compound carries its elements' errors in proportion.", "The states at the Fermi level are averaged over about 0.1 eV.", "A label such as Al1 counts that element's sites, in the structure's order.", "The formation energy is relative to fcc Rh, fcc Pd (ferromagnetic in r²SCAN, unlike the real metal; the moments lower that metal by about 10 meV per Pd atom) and fcc Al.", "Our list of phases has no other structure of this formula, so none was compared."], "values": {"formation_energy_eV_per_atom": -0.969, "energy_above_hull_meV_per_atom": 37, "cohesive_energy_eV_per_atom": 5.04, "band_gap_eV": 0.0, "states_at_fermi_level_per_eV_per_atom": 0.3, "unenhanced_sommerfeld_coefficient_mJ_per_K2_per_mol_of_atoms": 0.7, "density_g_per_cm3": 7.91, "volume_Å3_per_atom": 13.88, "magnetic_order": "none", "dimensions_of_bonding": 3, "is_polar": false, "nearest_neighbours_Å": {"Rh–Al": 2.59, "Pd–Al": 2.63}, "neighbours": {"Rh": "8 Al at 2.59 Å, 4 Rh at 2.98 Å and 2 Pd at 3.09 Å", "Pd": "8 Al (4 at 2.63 and 4 at 2.65 Å), 4 Pd at 2.98 Å and 1 Rh at 3.09 Å", "Al1": "8 Pd at 2.65 Å and 4 Al at 2.98 Å", "Al2": "4 Rh at 2.59 Å, 4 Pd at 2.63 Å and 5 Al (4 at 2.98 and 1 at 3.02 Å)"}, "lowest_mixture_of_other_formulas": [{"formula": "PdAl", "space_group": "P2_13", "share_of_atoms": 0.667, "formation_energy_eV_per_atom": -0.926, "structure_is_from": "the Materials Project"}, {"formula": "RhAl", "space_group": "Pm-3m", "share_of_atoms": 0.333, "formation_energy_eV_per_atom": -1.167, "structure_is_from": "the Materials Project"}], "energy_above_that_mixture_meV_per_atom": 37}, "structure": {"cell": {"a": 2.975, "c": 9.405}, "sites": [["Rh", "1a", 0, 0, 0], ["Pd", "2g", 0, 0, 0.3283], ["Al", "1d", 0.5, 0.5, 0.5], ["Al", "2h", 0.5, 0.5, 0.1606]], "relaxed_in": "r²SCAN", "before_relaxation": {"source": "a calculated one from the Alexandria database", "space_group": "P4/mmm", "cell": {"a": 3.012, "c": 9.399}, "sites": [["Rh", "1a", 0, 0, 0], ["Pd", "2g", 0, 0, 0.3289], ["Al", "1d", 0.5, 0.5, 0.5], ["Al", "2h", 0.5, 0.5, 0.1608]]}}, "notes_on_the_results": {"notes": ["No lower state came from starting with parallel or opposed spins."]}, "run_times": {"relaxation_and_ground_state": ["The learned potential PET-MAD, first guess at the structure, which DFT may not use (6 atoms): 13 s on 4 vCPUs (Intel Xeon).", "r²SCAN single point, 11 runs: from 7 s (6 atoms, 392 k-points, light settings) to 20 s (12 atoms, 200 k-points, spin-polarised, light settings) on 4 vCPUs (AMD EPYC), summing to 2.0 min.", "r²SCAN relaxation (6 atoms, 486 k-points, 5 steps): 12 s on 4 vCPUs (AMD EPYC).", "r²SCAN relaxation (6 atoms, 1,152 k-points, 5 steps): 8 s on 16 vCPUs (AMD EPYC).", "r²SCAN single point with band energies (6 atoms, 588 k-points, bands at 247 k-points): 10 s on 4 vCPUs (AMD EPYC).", "Together these used 13 vCPU-minutes."]}}